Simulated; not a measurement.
{"property": "adsorption energy", "adsorbate": "ZrCl4", "adsorbate_name": "zirconium tetrachloride", "adsorbate_formula": "Cl4Zr", "surface": "α-cristobalite SiO₂(101) with 4.9 single silanols per nm²", "series": ["Adsorption of compounds of Zr on α-cristobalite SiO₂(101) with 4.9 single silanols per nm², changing the ligands", "Adsorption of the compounds MCl4 on α-cristobalite SiO₂(101) with 4.9 single silanols per nm², changing the central atom M", "Adsorption of ZrCl4 on hydroxylated crystalline oxides, changing the oxide", "Adsorption of ZrCl4 on hydroxylated SiO₂, changing its form and face", "Adsorption of ZrCl4 on the metals, nitrides and oxides that meet in selective deposition, changing the surface", "Adsorption of ZrCl4 on α-cristobalite SiO₂(101), changing how the surface is ended"], "definition": "The energy of the slab with one adsorbate, less those of the relaxed clean slab and the free adsorbate, so that a negative one means binding. It has no zero-point, thermal or spin–orbit term.", "method": "Plane-wave PAW DFT, with a dipole correction and Gaussian smearing of 0.01 eV, extrapolated to none. r²SCAN+rVV10 relaxed the slabs at a cutoff of 570 eV with the Γ point. rev-vdW-DF2, RPBE-D3, HSE06-D3 and ωB97M-V are self-consistent single points on those structures, at 510 eV (570 for ωB97M-V). D3 is the dftd3 library's, with zero damping for RPBE and Becke–Johnson damping for HSE06. The free adsorbate is in a box, at Γ. The DFT code's cutoffs are the middle of a smooth edge, and its single points have its search for lower electronic states. The slab's runs have no spin, and that with the adsorbate was tested for a magnetic state.", "slab": "The slab was cut from the bulk crystal, with two sheets of tetrahedra. Its lowest layers are held at the bulk's places, and their cut bonds are capped with H. Its top was annealed with the learned potential PET-MAD-S 1.6, and r²SCAN+rVV10 then chose among several forms. Its cell has 64 O, 32 Si and 16 H, and one adsorbate on one side, which is 0.61 per nm².", "search": "The learned potential PET-MAD with D3 and another learned potential proposed poses from 208 starts and 48 further moves. DFT took a few steps in 11 trials, and went on to relax 5. The search was for the whole molecule, and didn't look for its reactions, whose products may lie much lower. Whichever whole structure was lowest was relaxed further, with a tolerance of 0.005 eV/Å. DFT also started from the structure that was found for ZrF4 on the same slab, with Cl in place of F. Starts were put in contact, so a barrier may lie between the gas and a structure here.", "known_errors": "Against 14 measured energies of small molecules on hydroxylated silica, r²SCAN+rVV10 failed our check. It missed them by 0.51 eV on average (95% of their mean), mostly binding too strongly, and changes between like cases by 0.30 eV (326%). The other methods' errors in the energies were 83% in rev-vdW-DF2, 78% in RPBE-D3, 101% in HSE06-D3 and 93% in ωB97M-V. All but one of those cases set a powder against the best site of a small patch of glass, which has deep hollows and strained Si. They leave out additions across a Si–O bond, by a rule made after the first results. On quartz, the one crystal, r²SCAN+rVV10's error was 5%. None of those adsorbates had Cl or Zr. In 76 adsorptions of molecules on silicon and, less often, its oxide and nitride, mostly weak ones, the mean differences from our values corrected to CCSD(T) were 8% (0.05 eV) for r²SCAN+rVV10, 10% for rev-vdW-DF2, 12% for ωB97M-V, 15% for RPBE-D3 and 17% for HSE06-D3. In 70 random cases, two searches that were at least as thorough as this one differed by over 0.05 eV in five (by up to 1.2 eV, or about 50%), and in a sixth only one of them found a minimum with the molecule whole. So a lower structure is missed in a few per cent or more. In 25 cases, 1.3 to 2 times the area moved the energy by 0.02 eV on average (1%), and 0.19 at most. In 27 cases on nine crystalline faces, a slab half as thick again moved it by 0.01 eV on average (1%) and 0.08 at most, but on rutile TiO₂(110) the thickness moved it by up to 0.3 eV (12%).", "adsorption_energy_eV": {"r²SCAN+rVV10": -1.19, "rev-vdW-DF2": -0.94, "RPBE-D3": -0.73, "HSE06-D3": -1.23, "ωB97M-V": -1.24}, "agreement": "The 5 functionals agree on the sign. They span 0.51 eV, or 43% of r²SCAN+rVV10's value.", "log10_of_the_desorption_rate_per_s": {"about": "Only an estimate, which takes the binding energy for the barrier. Its prefactor of 1e16 per second is assumed, and could be off by two or three powers of ten. Each 0.1 eV of error in the energy is about another, and r²SCAN+rVV10 mostly binds too strongly, so the true rate is probably higher, and may lie outside the range. A reaction may come first.", "150 °C": {"r²SCAN+rVV10": 2, "range_over_the_functionals": [1, 7]}, "300 °C": {"r²SCAN+rVV10": 6, "range_over_the_functionals": [5, 10]}}, "in_r²SCAN+rVV10": {"geometry": {"about": "A bond here is a distance within 0.4 Å of the sum of two covalent radii, or 0.3 Å with H.", "binding": "Its Zr is bonded to 2 O of the surface. It accepts 2 hydrogen bonds.", "bonds_to_the_surface": {"adsorbate Zr (which had bonds to 4 Cl) to surface O (which had bonds to 1 H and 1 Si)": {"ang": [2.31, 2.51], "bond_index_ICOBI": [0.33, 0.2]}}, "hydrogen_bonds_ang": [{"surface O–H···Cl": 2.16}, {"surface O–H···Cl": 2.2}], "height_of_its_lowest_Cl_over_the_outermost_O_ang": 1.14, "its_most_changed_bonds_free_and_adsorbed_ang": {"Zr–Cl": [[2.323, 2.441], [2.324, 2.431], [2.323, 2.377], [2.323, 2.322]]}, "largest_move_in_the_slab_but_for_H_ang": {"O": 0.36}, "shortest_distance_to_its_periodic_images_ang": 8.41}, "parts_of_the_energy_eV": {"straining_the_slab": 0.63, "straining_the_adsorbate": 1.1, "joining_the_two_in_those_shapes": -2.92}, "rVV10's_term_within_the_whole_eV": -0.37, "bader_charges_e": {"net_on_the_adsorbate's_atoms": -0.01, "at_its_closest_bonds_before_and_after": {"adsorbate Zr (which had bonds to 4 Cl)": [2.35, 2.48], "surface O (which had bonds to 1 H and 1 Si)": [-1.45, -1.46]}}, "dipole_of_the_free_adsorbate_debye": 0.01, "shift_of_the_vacuum_level_on_adsorption_eV": 0.66, "vibrations": {"about": "Harmonic and unscaled. The slab is fixed but for atoms bonded to the adsorbate (unless 6.5 or more times as heavy as their partner), so some modes are partly the slab's. The zero-point change is with all of it fixed. The adsorbed list has only modes with over 12% of their kinetic energy on the adsorbate, so it may lack the Zr–O stretching against the surface, in which mostly the slab's lighter atom moves. Modes against the surface are rough, and those under 100 cm⁻¹ aren't listed.", "free_per_cm": [425, 423, 422, 373, 105, 104, 104], "adsorbed_per_cm": [401, 367, 342, 304, 160, 152, 147, 135, 115, 110, 103], "change_of_zero_point_energy_on_adsorption_eV": 0.03}, "other_relaxed_structures": [{"binding": "Its Zr is bonded to 2 O of the surface. It accepts 1 hydrogen bond.", "closest_bonds": ["adsorbate Zr (which had bonds to 4 Cl) to surface O (which had bonds to 1 H and 1 Si), 2.33 Å", "adsorbate Zr (which had bonds to 4 Cl) to surface O (which had bonds to 1 H and 1 Si), 2.52 Å"], "energy_from_the_same_zero_eV": -1.07}, {"binding": "Its Zr is bonded to 1 O of the surface. It accepts 2 hydrogen bonds.", "closest_bonds": ["adsorbate Zr (which had bonds to 4 Cl) to surface O (which had bonds to 1 H and 1 Si), 2.33 Å"], "energy_from_the_same_zero_eV": -1.01}], "structure": {"about": "In Å, from the slab's nearest atom, with z along the outward normal.", "cell_ang": [[12.857, 0.0, 0.0], [-2.052, 12.692, 0.0], [0.0, 0.0, 29.0]], "adsorbate": ["Zr -1.37 3.25 1.36", "Cl -1.61 0.83 1.18", "Cl 0.04 3.10 3.20", "Cl -3.49 3.70 2.33", "Cl -0.87 5.59 0.93"], "nearest_atoms_of_the_slab": ["H 0.00 0.00 0.00", "H -2.90 6.27 0.39", "O 0.20 3.06 -0.33", "H -3.76 3.29 -0.03", "O -2.97 3.09 -0.56", "H 0.46 2.11 -0.44", "O 0.62 0.15 -0.73", "O -0.74 4.82 -2.05", "O -3.61 6.63 -0.17", "Si 0.56 3.96 -1.71", "O -2.42 1.04 -2.15", "O 1.84 4.92 -1.56", "O -1.92 8.23 -1.55", "Si -3.20 7.25 -1.60"]}}, "orbital_levels_from_the_vacuum_eV": {"about": "A thin slab's edges differ from a thick crystal's, and may be those of either face. An empty level within 1.2 eV of the vacuum is left out.", "r²SCAN+rVV10": {"clean_slab_over_the_whole_zone": {"highest_filled": -8.31, "lowest_empty": -1.59}, "free_adsorbate": {"highest_filled": -8.67, "lowest_empty": -3.37}, "with_the_adsorbate_on_the_mesh": {"highest_filled": -8.2, "lowest_empty": -3.68, "shares_of_those_on_the_adsorbate": [0.94, 0.93]}}, "HSE06": {"clean_slab_over_the_whole_zone": {"highest_filled": -9.17, "lowest_empty": -1.4}, "free_adsorbate": {"highest_filled": -9.3, "lowest_empty": -3.11}, "with_the_adsorbate_on_the_mesh": {"highest_filled": -8.82, "lowest_empty": -3.37, "shares_of_those_on_the_adsorbate": [0.95, 0.92]}}}, "runs_below": "They are those on the slab with its adsorbate, and any that ran out of memory. The references' had like inputs, and are left out with their warnings. The first steps were stopped after six on purpose, which the DFT code can call a failure.", "run_times": ["relaxations with a learned potential, and not DFT (117 atoms): 29 s on one shared H100.", "search for poses with the learned potential PET-MAD-S 1.6.0 and D3 (117 atoms): 1,572 s on 16 vCPUs (AMD EPYC).", "r²SCAN+rVV10 first steps from several poses in the DFT code, 3 runs (117 atoms): 175 to 346 s each on 8 vCPUs (AMD EPYC).", "r²SCAN+rVV10 relaxation, 6 runs (117 atoms): 43 to 366 s each on 8 vCPUs (AMD EPYC, AMD EPYC 9755).", "r²SCAN+rVV10 forces at displaced structures, for vibrations, in the DFT code (117 atoms): 2,469 s on 8 vCPUs (AMD EPYC 9755).", "r²SCAN+rVV10 single point, 3 runs (117 atoms): 207 to 413 s each on 8 vCPUs (AMD EPYC, AMD EPYC 9755).", "rev-vdW-DF2 and RPBE single points (117 atoms): 51 s on 8 vCPUs (AMD EPYC 9755).", "HSE06 single point (117 atoms): 655 s on 8 vCPUs (AMD EPYC 9755).", "run in the DFT code that needed more memory: 966 s on 8 vCPUs (AMD EPYC 9755).", "ωB97M-V single point (117 atoms): 1,045 s on 16 vCPUs (AMD EPYC 9755)."]}